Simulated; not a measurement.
{"formula": "NbCo7", "space_group": "Fm-3m", "property": "plasma frequency and Fermi velocity", "method": {"name": "r²SCAN", "program": "The DFT code and BoltzTraP2 26.3.1", "known_error": "In our tests on 28 metals, its plasma frequencies missed the measured ones by 13% in the median and were mostly too high, most of all in the magnets Fe and FeSn, at 1.7 and 2.6 times the measured."}, "notes": ["BoltzTraP2 interpolated the bands from 84 irreducible k-points. The sums over the Fermi surface are at 300 K, without spin–orbit coupling. The plasma frequency is Drude's, unscreened. All electrons are taken to have one mean free path λ, which isn't calculated. Correlations that make electrons heavier are left out.", "These are the figures of the magnetic order that is given, and can change much with that order.", "The remaining notes are on the crystal's structure and ground state.", "r²SCAN puts the magnetic metals Cr, Fe and Co too low in energy beside many of their compounds, so one that has been made can seem unstable, most of all where that element is among its competing phases.", "r²SCAN can give a metal moments that are too large, or that the real one lacks, and can choose the wrong order."], "values": {"plasma_frequency_eV": 3.69, "rms_fermi_velocity_1e5_m_per_s": 2.88, "resistivity_times_mean_free_path_1e-16_ohm_m2": 13.9, "spin_polarisation_of_current_percent": -34}, "structure": {"cell": {"a": 7.173}, "sites": [["Nb", "4a", 0, 0, 0], ["Co", "4b", 0.5, 0.5, 0.5], ["Co", "24d", 0, 0.25, 0.25]], "relaxed_in": "r²SCAN", "starting_structure": "a guess, made by putting other elements into a known structure and scaling its cell"}, "ground_state": {"method": "r²SCAN", "program": "dft", "energy_above_hull_meV_per_atom": 124, "magnetic_order": "ferromagnetic"}, "notes_on_the_results": {"notes": ["The mean plasma frequency is 2.12 eV for the majority spin and 3.02 eV for the minority spin, which add in squares. In these sums the two spins have 0.07 and 0.66 states per eV and atom, with root-mean-square velocities of 5.39 and 2.48 × 10⁵ m/s. With one relaxation time, the current's spin polarisation is 34%, in favour of the minority spin."]}, "run_times": {"this_property": ["r²SCAN single point with band energies, 2 runs (8 atoms, 1,024 k-points, spin-polarised): 19 s (bands at 35 k-points) and 23 s (bands at 84 k-points) on 4 vCPUs (AMD EPYC).", "r²SCAN single point with band energies (8 atoms, 1,024 k-points, bands at 320 k-points, spin-polarised): 20 s on 16 vCPUs (AMD EPYC).", "BoltzTraP2, band interpolation and Boltzmann transport, 2 runs (8 atoms): 9 s (12 bands, 35 irreducible k-points) and 11 s (13 bands, 84 irreducible k-points) on 4 vCPUs (AMD EPYC).", "Together these used 9.5 vCPU-minutes."]}}